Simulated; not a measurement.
{"formula": "HfSe", "space_group": "P-6m2", "property": "Bader charges", "method": {"name": "r²SCAN, with Bader's analysis of the density", "program": "our DFT code", "known_error": "In our tests on over 100 crystals, our DFT code's and VASP's mean charges of an element differed by 0.01 e in the median, and by about 0.3 e at most, in perchlorates, where our DFT code's match a calculation with all the electrons."}, "notes": ["A Bader charge is not an oxidation state: in a salt it's usually smaller, and in an alloy it also counts how the atoms share the space.", "Our own script averages the atoms' charges, and gives any maximum of the density on a bond between two like atoms of a non-metal or metalloid to those atoms.", "Electrons between the atoms, as in an electride, count as an atom's unless the density has a maximum there.", "The values leave out spin–orbit coupling."], "structure": {"cell": {"a": 3.515, "c": 3.613}, "sites": [["Hf", "1a", 0, 0, 0], ["Se", "1d", "1/3", "2/3", 0.5]], "relaxed_in": "r²SCAN", "starting_structure": "a calculated one from the Alexandria database"}, "values": {"mean_charges_e": {"Hf": 1.35, "Se": -1.35}, "mean_basin_volumes_Å3": {"Hf": 16.1, "Se": 22.6}}, "ground_state": {"method": "r²SCAN", "program": "our DFT code", "energy_above_hull_meV_per_atom": 0, "magnetic_order": "none"}, "notes_on_the_results": {"notes": ["The remaining notes are on the crystal's structure and ground state.", "Spin–orbit coupling takes the ground state's density of states at the Fermi level from 0.06 to 0.09 per eV per atom."]}, "run_times": {"this_property": ["Our DFT code, r²SCAN single point with Bader charges (2 atoms, 6,498 k-points): 17 s on 4 vCPUs (AMD EPYC)."]}}